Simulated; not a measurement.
{"formula": "Na4Ni5O10", "space_group": "P-1", "property": "magnetic ordering temperature, exchange couplings and magnons", "method": {"name": "r²SCAN+U (U = 2.4 eV on Ni) fit to collinear orders' energies, with a classical Monte Carlo", "program": "The DFT code and UppASD 6.0.2", "known_error": "On oxides and fluorides with a U it was mostly too low, and came within a quarter of the measured ordering temperature for 7 of 9 in our first test but only 1 of 11 in a second, where it gave 0.1 to 2 times the measured one, and it was far too high for a ferromagnetic iodide."}, "notes": ["These values belong to the calculated collinear order, which may well not be the real one, and another order would have others.", "The couplings are from the energies of collinear orders, with the relaxed crystal held. 27 runs were made, in cells of up to 38 atoms. The k-meshes have 48 to 120 points.", "The magnons are from linear spin-wave theory without anisotropy.", "The Curie–Weiss temperature is much rougher than an ordering temperature, and can have the wrong sign where couplings compete.", "A coupling's neighbours are the number of such pairs that an atom of its first site has, on average.", "With a U the couplings and magnons may still be too strong. Classical spins order too low, which can hide that in the temperature.", "An element's sites are numbered as they come in the structure.", "The remaining notes are on the crystal's structure and ground state.", "In our tests on oxides of divalent Mn or Ni, the gap in r²SCAN with a U was mostly too narrow, by up to 1.8 eV.", "r²SCAN+U can choose the wrong magnetic order, or give one to a crystal that really has none."], "caution": "Some of these results are doubtful; see the notes after them.", "structure": {"cell": {"a": 5.12, "b": 6.266, "c": 6.847, "alpha": 110.05, "beta": 96.36, "gamma": 106.21}, "sites": [["Na", "2i", 0.1857, 0.8786, 0.3741], ["Na", "2i", 0.3993, 0.306, 0.8103], ["Ni", "1a", 0, 0, 0], ["Ni", "2i", 0.2037, 0.4027, 0.4026], ["Ni", "2i", 0.3983, 0.8006, 0.7958], ["O", "2i", 0.1021, 0.9051, 0.711], ["O", "2i", 0.1301, 0.4897, 0.6755], ["O", "2i", 0.316, 0.3185, 0.1408], ["O", "2i", 0.3321, 0.8856, 0.0737], ["O", "2i", 0.479, 0.7234, 0.5231]], "relaxed_in": "r²SCAN+U (U = 2.4 eV on Ni)", "starting_structure": "a calculated one from the Materials Project"}, "values": {"neel_temperature_K": 9.2, "mean_field_temperature_K": 22, "curie_weiss_temperature_K": -3.9, "model_keeps_the_order": true, "magnon_bandwidth_meV": 12, "fastest_magnon_speed_km_per_s": 1.7, "slowest_magnon_speed_km_per_s": 0.51, "mean_spins_with_what_they_induce_μB": {"Ni1": 2.0, "Ni2": 1.0}, "chief_couplings": [{"pair": "Ni1–Ni2", "distance_Å": 2.86, "neighbours": 2, "spins": "parallel", "J_meV": 0.15}, {"pair": "Ni1–Ni2", "distance_Å": 4.94, "neighbours": 2, "spins": "opposed", "J_meV": -0.02}, {"pair": "Ni1–Ni2", "distance_Å": 4.97, "neighbours": 2, "spins": "opposed", "J_meV": -0.18}, {"pair": "Ni1–Ni2", "distance_Å": 5.54, "neighbours": 2, "spins": "opposed", "J_meV": 0.03}, {"pair": "Ni1–Ni2", "distance_Å": 5.6, "neighbours": 2, "spins": "parallel", "J_meV": 0.02}, {"pair": "Ni1–Ni2", "distance_Å": 5.84, "neighbours": 2, "spins": "parallel", "J_meV": 0.57}, {"pair": "Ni1–Ni2", "distance_Å": 6.27, "neighbours": 2, "spins": "parallel", "J_meV": 0.28}, {"pair": "Ni2–Ni2", "distance_Å": 2.9, "neighbours": 1, "spins": "opposed", "J_meV": -1.41}, {"pair": "Ni2–Ni2", "distance_Å": 2.92, "neighbours": 1, "spins": "opposed", "J_meV": -3.79}, {"pair": "Ni2–Ni2", "distance_Å": 5.12, "neighbours": 2, "spins": "parallel", "J_meV": -0.16}, {"pair": "Ni2–Ni2", "distance_Å": 5.72, "neighbours": 1, "spins": "parallel", "J_meV": 0.11}, {"pair": "Ni2–Ni2", "distance_Å": 6.3, "neighbours": 1, "spins": "parallel", "J_meV": 0.16}, {"pair": "Ni1–Ni1", "distance_Å": 6.27, "neighbours": 2, "spins": "parallel", "J_meV": -0.29}]}, "ground_state": {"method": "r²SCAN+U", "program": "dft", "energy_above_hull_meV_per_atom": 0, "magnetic_order": "antiferromagnetic", "kind_of_order_is_decided_in_this_method": false}, "notes_on_the_results": {"notes": ["They are fitted to E = −Σ J e·e over pairs of unit vectors, so a positive J favours parallel spins. There are 16 couplings, out to 6.3 Å, which take in those of longer bonds. Of the couplings, 3 are too small to tell from none, and taken as none. The fit has no separate term for one bond within that reach, at 5.89 Å, so its coupling is either missing or taken in by others. The fit misses the energies by 0.02 meV per spin, where those energies span 4.8 meV per spin.", "All of one atom's couplings add up to: Ni1 +1.78, Ni2 +6.34 meV. In such a sum each counts as positive where it favours this order. In the model, parallel spins lie 3.7 meV per spin above this order, with the structure held.", "In the model this order is stable against every small turn, so no spiral, canting or other order lies lower.", "With the same couplings, quantum spins that all had one S would have mean-field and Curie–Weiss temperatures (S + 1)/S times as large as these classical ones. But the model's moments differ in size, and if the real spins do too, no such factor holds.", "The remaining notes are on the crystal's structure and ground state.", "The magnetic order is undecided, since the lowest states are too close to rank with confidence.", "The gap depends on the order: in r²SCAN+U and on the same k-points, another state, with a net moment of 2.0 μB per formula unit, has a gap that is 0.07 eV wider."]}, "run_times": {"this_property": ["r²SCAN+U single point, 27 runs (spin-polarised): from 15 s (38 atoms, 48 k-points) to 1.8 min (38 atoms, 60 k-points) on 16 vCPUs, summing to 25 min.", "UppASD, classical Heisenberg Monte Carlo temperature scan with the model's ground state and spin waves (6 spins and 42 couplings per cell, supercells of some thousands of spins): 20 s on 16 vCPUs (AMD EPYC).", "Together these used 6.8 vCPU-hours."]}}